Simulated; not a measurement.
{"material": "amorphous Mg₀.₇Ga₀.₃O₁.₁₅ on 3C-SiC", "family": "amorphous insulators on silicon, germanium and other cubic channels", "design": {"channel": "3C-SiC", "host": "Mg", "guest": "Ga", "share": 0.3, "nitrogen": 0}, "what": "one periodic stack of amorphous Mg₀.₇Ga₀.₃O₁.₁₅ and 3C-SiC(001), with two interfaces", "formula": "Ga14Mg33C60O74Si70", "method": "A stack is periodic, with two abrupt interfaces on 3C-SiC(001), and has no native oxide, interlayer, hydrogen or fixed charge. Both of the channel's faces end in Si. The insulator has just enough extra anions to take the electrons of the faces' cut bonds. The insulator was melted and quenched between the faces by the learned potential PET-MAD, with every mass set to 25 u, under restraints that keep the channel whole, its back bonds free of anions, the anions apart and the film unpolarised. Then r²SCAN relaxed it for up to about eight steps at one k-point, with the channel's inner planes held, and lined up the two sides by the potentials at their atoms. The insulator's edges are medians over 6 cells of the glass alone, which PET-MAD quenched and r²SCAN relaxed. They are from PBE0 with 1/ε∞ of exact exchange, in one snapshot of PET-MAD's zero-point and 300 K vibrations. The channel's edges are HSE06's at r²SCAN's lattice, with the valence edge raised as spin–orbit coupling raises r²SCAN's. The code is our DFT code, but for the channel's lattice and spin–orbit shift and the glass's ε∞, which are VASP's.", "check_against_measurements": {"summary": "This method failed its check, against internal photoemission from one group on 12 channels and photoemission from seven groups on silicon. Between channels, a change in the insulator's conduction edge over the channel's valence edge was 0.68 eV off (root mean square), where 0.5 was allowed and predicting no change gives 0.70. A change of insulator was 0.69 eV off for electrons, against 0.64, and 0.87 for holes, against 0.92. Without silica, both were about twice as far off as predicting no change. Against internal photoemission, the conduction edges of insulators other than silica lay 0.5 eV too low on silicon, on average, and 0.5 eV too high on germanium. Barriers for holes were 0.7 eV too high on average, and Al₂O₃'s and HfO₂'s on silicon 0.9 to 2.3 eV too high. Nine of the alloy channels weren't compared, SiGe among them. The channel's gap, which the barrier for electrons subtracts, is unchecked, as are the density, the permittivity and the bonds.", "properties": {}}, "caveats": ["The potential feels no long-range field, and it sets where the ions near the interface end up, and so the interface's dipole. Melting eight pairs again in r²SCAN moved their mean barriers by up to 0.7 eV, and the standard errors leave that out.", "A stack has a gap if r²SCAN gives it over 0.3 eV at its one k-point. The others are averaged in, and the mean is unsound if they are the majority.", "By our own rule, a cell is partly crystallised if its cations' strongest Bragg peak is over half a perfect crystal's. Glassy ones have 0.15 to 0.4 of it, and some lie between.", "The hybrid's gaps of these glasses can miss those of real films by about 2 eV either way. Silica's is 9.9 eV against a measured 8.9 (Afanas'ev and Stesmans, 2000)."], "this_stack": {"electron_barrier_ev": 2.956, "hole_barrier_ev": 0.165, "r2scan_gap_at_one_k_point_ev": 1.356}, "mean_of_all_stacks": {"electron_barrier_ev": 2.11, "hole_barrier_ev": 1.013, "percent_with_a_gap": 100.0}, "partly_crystallised": false, "strongest_bragg_peak_of_the_cations": 0.221, "mean_atom_of_the_channel_faces": {"bonds_to_insulator_anions": 2.0, "bonds_to_insulator_cations": 0.0, "bonds_along_the_face": 0.0, "share_with_under_four_bonds": 0.0}, "largest_force_left_ev_angstrom": 0.128, "quench_ps": 14.7, "structure_from_learned_potential": {"lattice_angstrom": [[8.708, 4.354, 0.0], [-4.354, 8.708, 0.0], [0.0, 0.0, 30.953]], "sites_fractional": [["Si", 0.0198, 0.0038, 0.4275], ["Si", 0.2986, 0.1006, 0.4133], ["Si", 0.2111, 0.4066, 0.4167], ["Si", 0.4855, 0.4953, 0.4161], ["Si", 0.4001, 0.7986, 0.4137], ["Si", 0.6747, 0.8982, 0.4237], ["Si", 0.5755, 0.1973, 0.425], ["Si", 0.9276, 0.3076, 0.4289], ["Si", 0.7642, 0.59, 0.4274], ["Si", 0.1236, 0.7049, 0.4245], ["C", 0.2501, 0.2533, 0.383], ["C", 0.3493, 0.9494, 0.3822], ["C", 0.4479, 0.6471, 0.3825], ["C", 0.5463, 0.3445, 0.3862], ["C", 0.6441, 0.0526, 0.3891], ["C", 0.7427, 0.7485, 0.3904], ["C", 0.8467, 0.4489, 0.3923], ["C", 0.952, 0.1497, 0.392], ["C", 0.0504, 0.8502, 0.3908], ["C", 0.1528, 0.5574, 0.3859], ["Si", 0.0963, 0.1998, 0.3512], ["Si", 0.1953, 0.8986, 0.3504], ["Si", 0.2977, 0.6004, 0.349], ["Si", 0.4007, 0.2995, 0.3492], ["Si", 0.5018, 0.0015, 0.3498], ["Si", 0.6014, 0.6996, 0.3505], ["Si", 0.7016, 0.3971, 0.3529], ["Si", 0.8001, 0.1008, 0.3542], ["Si", 0.8979, 0.7988, 0.3542], ["Si", 0.9965, 0.5027, 0.3532], ["C", 0.15, 0.05, 0.3165], ["C", 0.45, 0.15, 0.3165], ["C", 0.35, 0.45, 0.3165], ["C", 0.65, 0.55, 0.3165], ["C", 0.55, 0.85, 0.3165], ["C", 0.85, 0.95, 0.3165], ["C", 0.75, 0.25, 0.3165], ["C", 0.05, 0.35, 0.3165], ["C", 0.95, 0.65, 0.3165], ["C", 0.25, 0.75, 0.3165], ["Si", 0.0, 0.0, 0.2813], ["Si", 0.3, 0.1, 0.2813], ["Si", 0.2, 0.4, 0.2813], ["Si", 0.5, 0.5, 0.2813], ["Si", 0.4, 0.8, 0.2813], ["Si", 0.7, 0.9, 0.2813], ["Si", 0.6, 0.2, 0.2813], ["Si", 0.9, 0.3, 0.2813], ["Si", 0.8, 0.6, 0.2813], ["Si", 0.1, 0.7, 0.2813], ["C", 0.25, 0.25, 0.2462], ["C", 0.35, 0.95, 0.2462], ["C", 0.45, 0.65, 0.2462], ["C", 0.55, 0.35, 0.2462], ["C", 0.65, 0.05, 0.2462], ["C", 0.75, 0.75, 0.2462], ["C", 0.85, 0.45, 0.2462], ["C", 0.95, 0.15, 0.2462], ["C", 0.05, 0.85, 0.2462], ["C", 0.15, 0.55, 0.2462], ["Si", 0.1, 0.2, 0.211], ["Si", 0.2, 0.9, 0.211], ["Si", 0.3, 0.6, 0.211], ["Si", 0.4, 0.3, 0.211], ["Si", 0.5, 1.0, 0.211], ["Si", 0.6, 0.7, 0.211], ["Si", 0.7, 0.4, 0.211], ["Si", 0.8, 0.1, 0.211], ["Si", 0.9, 0.8, 0.211], ["Si", 1.0, 0.5, 0.211], ["C", 0.15, 0.05, 0.1758], ["C", 0.45, 0.15, 0.1758], ["C", 0.35, 0.45, 0.1758], ["C", 0.65, 0.55, 0.1758], ["C", 0.55, 0.85, 0.1758], ["C", 0.85, 0.95, 0.1758], ["C", 0.75, 0.25, 0.1758], ["C", 0.05, 0.35, 0.1758], ["C", 0.95, 0.65, 0.1758], ["C", 0.25, 0.75, 0.1758], ["Si", 0.0, 0.0, 0.1407], ["Si", 0.3, 0.1, 0.1407], ["Si", 0.2, 0.4, 0.1407], ["Si", 0.5, 0.5, 0.1407], ["Si", 0.4, 0.8, 0.1407], ["Si", 0.7, 0.9, 0.1407], ["Si", 0.6, 0.2, 0.1407], ["Si", 0.9, 0.3, 0.1407], ["Si", 0.8, 0.6, 0.1407], ["Si", 0.1, 0.7, 0.1407], ["C", 0.25, 0.25, 0.1055], ["C", 0.35, 0.95, 0.1055], ["C", 0.45, 0.65, 0.1055], ["C", 0.55, 0.35, 0.1055], ["C", 0.65, 0.05, 0.1055], ["C", 0.75, 0.75, 0.1055], ["C", 0.85, 0.45, 0.1055], ["C", 0.95, 0.15, 0.1055], ["C", 0.05, 0.85, 0.1055], ["C", 0.15, 0.55, 0.1055], ["Si", 0.1013, 0.1993, 0.0715], ["Si", 0.2041, 0.9002, 0.0694], ["Si", 0.3006, 0.6025, 0.0709], ["Si", 0.3986, 0.3028, 0.0722], ["Si", 0.4962, 0.9996, 0.0692], ["Si", 0.6034, 0.7013, 0.0679], ["Si", 0.7034, 0.4004, 0.071], ["Si", 0.799, 0.0963, 0.0712], ["Si", 0.8963, 0.7975, 0.0693], ["Si", 0.9986, 0.5001, 0.0716], ["C", 0.1547, 0.0514, 0.0336], ["C", 0.4465, 0.1577, 0.0364], ["C", 0.3505, 0.4518, 0.0366], ["C", 0.6621, 0.5476, 0.0323], ["C", 0.5439, 0.8516, 0.0303], ["C", 0.8441, 0.9478, 0.0327], ["C", 0.7511, 0.2469, 0.0373], ["C", 0.0492, 0.35, 0.0373], ["C", 0.9492, 0.6454, 0.0341], ["C", 0.2522, 0.7503, 0.0324], ["Si", 0.0017, 0.9948, 0.0024], ["Si", 0.2981, 0.1324, 0.9997], ["Si", 0.1939, 0.4169, 0.0041], ["Si", 0.5068, 0.4879, 0.0031], ["Si", 0.4041, 0.7697, 0.9937], ["Si", 0.6837, 0.9247, 0.9948], ["Si", 0.5971, 0.2099, 0.0034], ["Si", 0.9047, 0.2814, 0.0045], ["Si", 0.8224, 0.5694, 0.9939], ["Si", 0.0974, 0.7008, 0.0011], ["O", 0.7384, 0.9396, 0.4687], ["Mg", 0.5592, 0.8341, 0.5129], ["O", 0.7323, 0.4735, 0.5512], ["Mg", 0.9135, 0.4752, 0.9049], ["O", 0.4299, 0.9406, 0.8688], ["O", 0.8577, 0.409, 0.9742], ["Mg", 0.4983, 0.5896, 0.7157], ["Mg", 0.09, 0.772, 0.671], ["O", 0.6456, 0.0787, 0.9756], ["Mg", 0.6483, 0.9792, 0.5848], ["Mg", 0.3415, 0.9818, 0.568], ["O", 0.6943, 0.842, 0.9504], ["Ga", 0.2988, 0.9614, 0.9098], ["Ga", 0.7816, 0.6541, 0.5727], ["O", 0.1458, 0.5555, 0.976], ["Mg", 0.432, 0.2947, 0.6237], ["O", 0.1348, 0.0261, 0.8965], ["Ga", 0.8316, 0.5279, 0.796], ["Mg", 0.8806, 0.7998, 0.5013], ["Mg", 0.6361, 0.4878, 0.6435], ["O", 0.879, 0.2793, 0.4768], ["O", 0.5797, 0.7925, 0.7004], ["O", 0.1725, 0.4876, 0.5254], ["Ga", 0.351, 0.3711, 0.801], ["O", 0.857, 0.6316, 0.9465], ["Mg", 0.4148, 0.1796, 0.7357], ["O", 0.8264, 0.6238, 0.473], ["O", 0.7085, 0.9938, 0.6466], ["O", 0.1987, 0.8627, 0.541], ["Mg", 0.8735, 0.8127, 0.9211], ["O", 0.1345, 0.6782, 0.7426], ["Mg", 0.1147, 0.1954, 0.9257], ["O", 0.3489, 0.0721, 0.9556], ["Ga", 0.2544, 0.3466, 0.5515], ["O", 0.4195, 0.3991, 0.7435], ["O", 0.2762, 0.7557, 0.4452], ["O", 0.8235, 0.7111, 0.7825], ["O", 0.515, 0.0159, 0.5346], ["O", 0.4104, 0.1384, 0.6659], ["O", 0.23, 0.2787, 0.976], ["O", 0.6311, 0.6932, 0.8634], ["O", 0.3497, 0.4501, 0.4445], ["O", 0.5504, 0.3481, 0.9762], ["O", 0.8875, 0.4135, 0.6256], ["O", 0.2086, 0.6794, 0.6224], ["Mg", 0.7565, 0.8126, 0.8314], ["Mg", 0.8783, 0.4875, 0.6902], ["Ga", 0.5583, 0.8407, 0.7579], ["O", 0.1116, 0.1067, 0.6251], ["Mg", 0.7293, 0.1172, 0.7877], ["O", 0.9612, 0.1424, 0.9757], ["Mg", 0.9817, 0.5191, 0.5063], ["O", 0.9554, 0.8475, 0.6268], ["Ga", 0.2281, 0.0748, 0.669], ["O", 0.0794, 0.3692, 0.4451], ["O", 0.4993, 0.6709, 0.775], ["O", 0.4168, 0.1922, 0.8036], ["O", 0.667, 0.6664, 0.6189], ["O", 0.6343, 0.1803, 0.7354], ["O", 0.9526, 0.6681, 0.5492], ["O", 0.7283, 0.8202, 0.5459], ["Ga", 0.1163, 0.4892, 0.7461], ["Mg", 0.7612, 0.7949, 0.6617], ["O", 0.1653, 0.377, 0.7906], ["O", 0.2587, 0.1608, 0.5343], ["Mg", 0.5407, 0.8031, 0.9044], ["O", 0.9282, 0.4417, 0.7513], ["O", 0.0215, 0.3177, 0.8936], ["O", 0.6275, 0.2321, 0.4726], ["O", 0.1744, 0.0574, 0.4449], ["Ga", 0.3753, 0.0151, 0.816], ["O", 0.4064, 0.9618, 0.7564], ["Mg", 0.012, 0.3314, 0.8305], ["O", 0.6523, 0.9416, 0.7975], ["Mg", 0.4888, 0.9409, 0.6676], ["O", 0.4481, 0.3493, 0.5497], ["O", 0.3706, 0.819, 0.9447], ["O", 0.464, 0.6206, 0.9753], ["Mg", 0.138, 0.026, 0.5105], ["O", 0.9065, 0.6878, 0.6917], ["O", 0.5265, 0.8389, 0.4452], ["Ga", 0.7738, 0.3191, 0.5872], ["O", 0.4507, 0.6693, 0.5338], ["O", 0.459, 0.8916, 0.6085], ["O", 0.2335, 0.3536, 0.6116], ["O", 0.9092, 0.188, 0.6825], ["O", 0.6299, 0.2945, 0.6272], ["Mg", 0.9186, 0.0373, 0.6354], ["O", 0.9231, 0.5098, 0.8452], ["Mg", 0.5541, 0.4968, 0.5231], ["Mg", 0.0256, 0.0078, 0.8405], ["Mg", 0.4593, 0.1863, 0.5113], ["O", 0.6772, 0.4889, 0.7026], ["O", 0.7976, 0.1437, 0.565], ["O", 0.9254, 0.1573, 0.8019], ["Mg", 0.7067, 0.1752, 0.6766], ["O", 0.8922, 0.89, 0.8672], ["Mg", 0.9971, 0.1462, 0.7398], ["O", 0.398, 0.4794, 0.8453], ["O", 0.0662, 0.6759, 0.4712], ["O", 0.0092, 0.9332, 0.7358], ["O", 0.4326, 0.5255, 0.6495], ["O", 0.6661, 0.4449, 0.8036], ["Mg", 0.4468, 0.6952, 0.6038], ["O", 0.609, 0.5381, 0.4482], ["O", 0.0415, 0.8479, 0.9743], ["O", 0.9746, 0.9757, 0.4777], ["O", 0.4234, 0.1423, 0.4444], ["O", 0.1992, 0.1363, 0.7259], ["O", 0.193, 0.9638, 0.8065], ["Ga", 0.541, 0.5777, 0.8262], ["Mg", 0.045, 0.2948, 0.6443], ["Mg", 0.62, 0.3716, 0.7483], ["O", 0.1188, 0.4447, 0.686], ["Ga", 0.2064, 0.9392, 0.7462], ["O", 0.2518, 0.8926, 0.6865], ["Mg", 0.2509, 0.6766, 0.5136], ["Ga", 0.2415, 0.5129, 0.6455], ["Mg", 0.7797, 0.1235, 0.5015], ["Mg", 0.0767, 0.7731, 0.5844], ["Ga", 0.9566, 0.755, 0.7451]]}, "structure_after_r2scan": {"lattice_angstrom": [[8.708, 4.354, 0.0], [-4.354, 8.708, 0.0], [0.0, 0.0, 30.953]], "sites_fractional": [["Si", 0.0224, 0.0027, 0.4278], ["Si", 0.301, 0.1019, 0.4136], ["Si", 0.2099, 0.406, 0.4175], ["Si", 0.4867, 0.4967, 0.4167], ["Si", 0.4023, 0.8003, 0.4144], ["Si", 0.6778, 0.9007, 0.4241], ["Si", 0.5776, 0.2017, 0.4249], ["Si", 0.9275, 0.3013, 0.429], ["Si", 0.7672, 0.5914, 0.4282], ["Si", 0.125, 0.7049, 0.425], ["C", 0.251, 0.2539, 0.3831], ["C", 0.3505, 0.9501, 0.3823], ["C", 0.4486, 0.6485, 0.3828], ["C", 0.5463, 0.3467, 0.3858], ["C", 0.6458, 0.0546, 0.3891], ["C", 0.7444, 0.7496, 0.3905], ["C", 0.8469, 0.4482, 0.3927], ["C", 0.9542, 0.1476, 0.391], ["C", 0.0527, 0.8497, 0.3905], ["C", 0.1536, 0.5568, 0.3861], ["Si", 0.0973, 0.1995, 0.3515], ["Si", 0.1966, 0.8988, 0.3508], ["Si", 0.2983, 0.6008, 0.3496], ["Si", 0.4009, 0.3, 0.3495], ["Si", 0.5029, 0.0022, 0.3503], ["Si", 0.6022, 0.7, 0.351], ["Si", 0.702, 0.3978, 0.3533], ["Si", 0.8015, 0.1009, 0.3543], ["Si", 0.8991, 0.7991, 0.3546], ["Si", 0.997, 0.5023, 0.3539], ["C", 0.15, 0.05, 0.3165], ["C", 0.45, 0.15, 0.3165], ["C", 0.35, 0.45, 0.3165], ["C", 0.65, 0.55, 0.3165], ["C", 0.55, 0.85, 0.3165], ["C", 0.85, 0.95, 0.3165], ["C", 0.75, 0.25, 0.3165], ["C", 0.05, 0.35, 0.3165], ["C", 0.95, 0.65, 0.3165], ["C", 0.25, 0.75, 0.3165], ["Si", 0.0, 0.0, 0.2813], ["Si", 0.3, 0.1, 0.2813], ["Si", 0.2, 0.4, 0.2813], ["Si", 0.5, 0.5, 0.2813], ["Si", 0.4, 0.8, 0.2813], ["Si", 0.7, 0.9, 0.2813], ["Si", 0.6, 0.2, 0.2813], ["Si", 0.9, 0.3, 0.2813], ["Si", 0.8, 0.6, 0.2813], ["Si", 0.1, 0.7, 0.2813], ["C", 0.25, 0.25, 0.2462], ["C", 0.35, 0.95, 0.2462], ["C", 0.45, 0.65, 0.2462], ["C", 0.55, 0.35, 0.2462], ["C", 0.65, 0.05, 0.2462], ["C", 0.75, 0.75, 0.2462], ["C", 0.85, 0.45, 0.2462], ["C", 0.95, 0.15, 0.2462], ["C", 0.05, 0.85, 0.2462], ["C", 0.15, 0.55, 0.2462], ["Si", 0.1, 0.2, 0.211], ["Si", 0.2, 0.9, 0.211], ["Si", 0.3, 0.6, 0.211], ["Si", 0.4, 0.3, 0.211], ["Si", 0.5, 1.0, 0.211], ["Si", 0.6, 0.7, 0.211], ["Si", 0.7, 0.4, 0.211], ["Si", 0.8, 0.1, 0.211], ["Si", 0.9, 0.8, 0.211], ["Si", 1.0, 0.5, 0.211], ["C", 0.15, 0.05, 0.1758], ["C", 0.45, 0.15, 0.1758], ["C", 0.35, 0.45, 0.1758], ["C", 0.65, 0.55, 0.1758], ["C", 0.55, 0.85, 0.1758], ["C", 0.85, 0.95, 0.1758], ["C", 0.75, 0.25, 0.1758], ["C", 0.05, 0.35, 0.1758], ["C", 0.95, 0.65, 0.1758], ["C", 0.25, 0.75, 0.1758], ["Si", 0.0, 0.0, 0.1407], ["Si", 0.3, 0.1, 0.1407], ["Si", 0.2, 0.4, 0.1407], ["Si", 0.5, 0.5, 0.1407], ["Si", 0.4, 0.8, 0.1407], ["Si", 0.7, 0.9, 0.1407], ["Si", 0.6, 0.2, 0.1407], ["Si", 0.9, 0.3, 0.1407], ["Si", 0.8, 0.6, 0.1407], ["Si", 0.1, 0.7, 0.1407], ["C", 0.25, 0.25, 0.1055], ["C", 0.35, 0.95, 0.1055], ["C", 0.45, 0.65, 0.1055], ["C", 0.55, 0.35, 0.1055], ["C", 0.65, 0.05, 0.1055], ["C", 0.75, 0.75, 0.1055], ["C", 0.85, 0.45, 0.1055], ["C", 0.95, 0.15, 0.1055], ["C", 0.05, 0.85, 0.1055], ["C", 0.15, 0.55, 0.1055], ["Si", 0.1016, 0.1988, 0.0712], ["Si", 0.2041, 0.8996, 0.0692], ["Si", 0.301, 0.6019, 0.0706], ["Si", 0.3989, 0.3021, 0.0721], ["Si", 0.4965, 0.9991, 0.069], ["Si", 0.6029, 0.7013, 0.0676], ["Si", 0.7037, 0.4001, 0.0707], ["Si", 0.7989, 0.0952, 0.0707], ["Si", 0.8965, 0.7971, 0.0689], ["Si", 0.9988, 0.4998, 0.0714], ["C", 0.154, 0.0515, 0.0341], ["C", 0.4473, 0.1572, 0.0371], ["C", 0.3505, 0.4504, 0.0369], ["C", 0.6618, 0.5472, 0.0326], ["C", 0.5434, 0.8512, 0.0307], ["C", 0.844, 0.9462, 0.0325], ["C", 0.7507, 0.2464, 0.0376], ["C", 0.0495, 0.3493, 0.0375], ["C", 0.9494, 0.6448, 0.0344], ["C", 0.2531, 0.7488, 0.033], ["Si", 0.0021, 0.992, 0.0021], ["Si", 0.2994, 0.1296, 0.0005], ["Si", 0.1948, 0.4143, 0.0041], ["Si", 0.5065, 0.4874, 0.0033], ["Si", 0.4029, 0.7703, 0.9935], ["Si", 0.6827, 0.9219, 0.9943], ["Si", 0.5969, 0.2083, 0.0034], ["Si", 0.9041, 0.2815, 0.0049], ["Si", 0.8219, 0.5703, 0.9944], ["Si", 0.0985, 0.7002, 0.0013], ["O", 0.7425, 0.9434, 0.4688], ["Mg", 0.5684, 0.8442, 0.5141], ["O", 0.7462, 0.487, 0.5523], ["Mg", 0.9278, 0.4788, 0.9075], ["O", 0.4315, 0.9487, 0.8695], ["O", 0.859, 0.4098, 0.9748], ["Mg", 0.5132, 0.6141, 0.719], ["Mg", 0.1053, 0.796, 0.6712], ["O", 0.6466, 0.0773, 0.9761], ["Mg", 0.661, 0.9919, 0.587], ["Mg", 0.3545, 0.9958, 0.5669], ["O", 0.6811, 0.8366, 0.9504], ["Ga", 0.2998, 0.9641, 0.911], ["Ga", 0.7938, 0.668, 0.5752], ["O", 0.1457, 0.5529, 0.9765], ["Mg", 0.4453, 0.3148, 0.6253], ["O", 0.1388, 0.032, 0.8982], ["Ga", 0.8564, 0.5525, 0.7994], ["Mg", 0.8853, 0.8037, 0.5017], ["Mg", 0.6479, 0.5071, 0.647], ["O", 0.8808, 0.2537, 0.4751], ["O", 0.5861, 0.8126, 0.7018], ["O", 0.1789, 0.4936, 0.5264], ["Ga", 0.3688, 0.397, 0.8058], ["O", 0.8558, 0.6326, 0.9473], ["Mg", 0.4263, 0.2042, 0.7388], ["O", 0.8289, 0.6258, 0.4738], ["O", 0.719, 0.0098, 0.6489], ["O", 0.2114, 0.8741, 0.5408], ["Mg", 0.8218, 0.7813, 0.9076], ["O", 0.1554, 0.698, 0.7449], ["Mg", 0.1043, 0.1948, 0.9276], ["O", 0.3579, 0.0631, 0.9585], ["Ga", 0.2627, 0.3554, 0.5536], ["O", 0.4359, 0.4262, 0.7484], ["O", 0.2776, 0.7574, 0.4453], ["O", 0.8453, 0.7335, 0.7844], ["O", 0.5348, 0.0334, 0.5334], ["O", 0.425, 0.1587, 0.6675], ["O", 0.2309, 0.2745, 0.9762], ["O", 0.6619, 0.7176, 0.8669], ["O", 0.3501, 0.4496, 0.4445], ["O", 0.5501, 0.3473, 0.977], ["O", 0.9015, 0.4323, 0.6271], ["O", 0.2215, 0.697, 0.6232], ["Mg", 0.7665, 0.8457, 0.8279], ["Mg", 0.8947, 0.5068, 0.6929], ["Ga", 0.5666, 0.8679, 0.7585], ["O", 0.1215, 0.1266, 0.6277], ["Mg", 0.7398, 0.1477, 0.7897], ["O", 0.9601, 0.1424, 0.9767], ["Mg", 0.9868, 0.5294, 0.5096], ["O", 0.9682, 0.8665, 0.6273], ["Ga", 0.2425, 0.0977, 0.6706], ["O", 0.0772, 0.3678, 0.4454], ["O", 0.5254, 0.6965, 0.779], ["O", 0.4258, 0.2146, 0.8083], ["O", 0.6797, 0.6836, 0.6212], ["O", 0.6432, 0.2072, 0.7377], ["O", 0.9637, 0.6824, 0.5505], ["O", 0.7369, 0.8312, 0.5471], ["Ga", 0.1372, 0.5087, 0.7483], ["Mg", 0.7733, 0.8119, 0.6641], ["O", 0.1839, 0.4045, 0.7952], ["O", 0.2657, 0.1696, 0.5344], ["Mg", 0.5317, 0.8077, 0.9037], ["O", 0.9484, 0.465, 0.7545], ["O", 0.0194, 0.3163, 0.8933], ["O", 0.6262, 0.2476, 0.4719], ["O", 0.1756, 0.0622, 0.4448], ["Ga", 0.3769, 0.0375, 0.8186], ["O", 0.4139, 0.9846, 0.7596], ["Mg", 0.0246, 0.3475, 0.831], ["O", 0.6644, 0.9713, 0.7959], ["Mg", 0.4961, 0.9586, 0.6676], ["O", 0.4568, 0.3595, 0.5509], ["O", 0.3642, 0.8136, 0.9441], ["O", 0.463, 0.6203, 0.9761], ["Mg", 0.1395, 0.0352, 0.511], ["O", 0.924, 0.7065, 0.6928], ["O", 0.5294, 0.8418, 0.4454], ["Ga", 0.7859, 0.3353, 0.5899], ["O", 0.4594, 0.6797, 0.5349], ["O", 0.4716, 0.9082, 0.608], ["O", 0.2456, 0.3703, 0.6135], ["O", 0.9184, 0.2073, 0.6847], ["O", 0.6427, 0.3151, 0.63], ["Mg", 0.9297, 0.0553, 0.6379], ["O", 0.9444, 0.5342, 0.8496], ["Mg", 0.5652, 0.5077, 0.5254], ["Mg", 0.029, 0.0233, 0.8427], ["Mg", 0.4614, 0.2001, 0.5108], ["O", 0.6931, 0.5156, 0.7056], ["O", 0.8033, 0.1592, 0.5676], ["O", 0.9371, 0.1762, 0.8025], ["Mg", 0.7154, 0.1918, 0.679], ["O", 0.8901, 0.912, 0.8691], ["Mg", 0.0086, 0.1602, 0.7407], ["O", 0.4244, 0.5077, 0.8494], ["O", 0.0688, 0.6745, 0.4716], ["O", 0.0249, 0.9504, 0.7345], ["O", 0.4447, 0.5423, 0.6511], ["O", 0.6914, 0.4643, 0.8068], ["Mg", 0.4561, 0.7108, 0.6053], ["O", 0.6112, 0.5413, 0.4482], ["O", 0.0506, 0.8477, 0.9769], ["O", 0.9839, 0.965, 0.4772], ["O", 0.4273, 0.1423, 0.4443], ["O", 0.2117, 0.158, 0.7277], ["O", 0.1966, 0.9853, 0.8079], ["Ga", 0.5696, 0.598, 0.8282], ["Mg", 0.0567, 0.3132, 0.6469], ["Mg", 0.6371, 0.3979, 0.7508], ["O", 0.1347, 0.4621, 0.6885], ["Ga", 0.2187, 0.9596, 0.7472], ["O", 0.2689, 0.9144, 0.6871], ["Mg", 0.2577, 0.6837, 0.515], ["Ga", 0.2535, 0.5308, 0.647], ["Mg", 0.7606, 0.1268, 0.5054], ["Mg", 0.0881, 0.7895, 0.5851], ["Ga", 0.9771, 0.772, 0.7459]]}, "definitions": "The barrier for holes is the channel's valence edge less the insulator's, and that for electrons is the insulator's conduction edge less the channel's. By our own rule, the glass's valence edge passes over one filled level for every 20 anions, which in oxides usually puts it 0.2 to 0.7 eV under the highest, and with nitrogen can put it further. Its conduction edge passes over up to as many empty levels that are spread over fewer than ten atoms.", "run_times": ["r²SCAN and HSE06 on the channel's crystal in our DFT code (8 atoms): 9 s on 16 vCPUs (AMD EPYC).", "melt, quench and vibrations of the glass with PET-MAD, 6 runs (129 atoms): 2,548 to 2,621 s each on 4 vCPUs (AMD EPYC).", "r²SCAN relaxation of the glass in our DFT code, 6 runs (129 atoms): 105 to 604 s each on 16 vCPUs (AMD EPYC, Intel Xeon).", "levels of the glass in our DFT code, once with HSE06 and twice with dielectric-dependent PBE0, 6 runs (129 atoms): 422 to 652 s each on 16 vCPUs (AMD EPYC, Intel Xeon).", "melt and quench of the insulator on the channel with PET-MAD, 10 runs (251 atoms): 547 to 1,607 s each on 16 vCPUs (AMD EPYC, Intel Xeon).", "r²SCAN relaxation of the stack in our DFT code, 10 runs (251 atoms): 83 to 375 s each on 16 vCPUs (AMD EPYC, Intel Xeon)."]}